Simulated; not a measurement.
{"material": "amorphous SiO₂/largely crystalline HfO₂ with an oxide layer of 75% Ac and 25% Sr", "family": "dipole layers between amorphous silica and largely crystalline hafnia", "design": {"dopant": "Ac", "codopant": "Sr", "share": 25}, "added_cations_1e14_per_cm2": {"Ac": 5.44, "Sr": 1.81}, "method": "Learned potentials made this structure. NEP89 quenched the two films, and PET-MAD relaxed them, and then, with every mass set to 25 u, melted the middle of the stack at 5000 K, held it at 3200 K for 4.5 ps, cooled it to 1400 K in 9 ps and then to 100 K, and relaxed it. r²SCAN at 500 eV (PAW, Γ point, dipole correction) then relaxed it for up to 12 steps, towards 0.12 eV/Å. Atoms tagged 0 stayed where the potentials put them, and those tagged 2 moved as one body. The undoped stacks' and crystalline oxides' values were calculated beforehand in the DFT code, with the same PAW files. A threshold shift is the vacuum step of a blank, which is the same stack with a layer of HfO₂, less this stack's.", "check_against_measurements": "This method missed its check: for six elements, differences between mean shifts were 0.32 V off, where 0.25 was allowed and predicting no change gives 0.44. That supports a large change's direction, and not its size. The other quantities are unchecked. No measured shift was compared for Ac. Measured with Sr alone, in other stacks: the most negative of five caps of unknown dose (Kirsch et al., Applied Physics Letters, 2008), whose shifts were 0.25 to 0.6 V in size (Sivasubramani et al., VLSI Symposium 2007).", "limits": "There is no silicon channel, gate metal or fixed charge, and the layer was put at the interface by hand. The potentials have no explicit long-range electrostatics. PET-MAD's energies favour large dipoles more than r²SCAN's do, so it probably exaggerates differences between layers. The slab's free faces can set its gap. The melt's height is fixed by an assumed volume for each oxide, which the added thickness mostly repeats.", "note": "This is one small glass. Its step scatters from glass to glass by 0.6 to 1.2 V, depending on the layer, so only the mean of many is a prediction. A state's shares are as the DFT code divides it among the atoms, and another division would give other shares.", "zero_of_the_shifts": "The blank only adds HfO₂ to HfO₂, which should shift nothing, yet its vacuum step lies 0.26 ± 0.05 V from that of the stack with no layer, for an unknown cause. So the zero of these shifts is unsure by about that much, and those from the blank were mostly more negative than the measured ones.", "threshold_shift_of_all_cells_V": {"mean": -0.721, "standard_error": 0.079, "cells": 128, "mean_from_the_stack_with_no_layer": -0.456}, "r2SCAN": {"vacuum_step_hafnia_less_silica_eV": -0.182, "slab_gap_eV": 4.018, "highest_filled_state_shares": {"O": 0.94, "Si": 0.0, "Hf": 0.03, "Ac": 0.02, "Sr": 0.01}, "lowest_empty_state_shares": {"O": 0.67, "Si": 0.16, "Hf": 0.06, "Ac": 0.09, "Sr": 0.02}, "threshold_shift_V": -1.048, "largest_force_left_eV_per_angstrom": 0.067, "dopants": {"Ac": {"effective_coordination_number": 5.55, "oxygen_bond_angstrom": 2.523, "share_of_its_oxygens_on_Si": 0.39, "share_of_its_oxygens_on_Hf": 0.64}, "Sr": {"effective_coordination_number": 5.87, "oxygen_bond_angstrom": 2.63, "share_of_its_oxygens_on_Si": 0.44, "share_of_its_oxygens_on_Hf": 0.56}}, "Si_O_Si_bridges": 43, "oxygens_on_one_Si": 10, "O_O_bonds": 0}, "structure_from_the_learned_potentials": {"cell_angstrom": [10.5, 10.5, 30.0], "elements": "O Si O O Si Si O O O O O Si O Si O Si O O Si O O O O Si Si O Si O Si O Si O O O Si Si O O Si O O O Si O Si O Si Si Si O O O Si Si O O O Si O O O O O O O Si O O O O O O O O O Hf Hf O O O O O O O O Hf O O O O O O O Hf O O O O O O Hf Hf O O O O Hf O Hf Hf O O O Hf Hf O O O O Hf O O O Hf O Hf O O O Hf Hf Hf O Hf O Hf O Hf Hf Hf Hf O O Hf Ac Ac O Ac Ac Ac O Sr O O O O O Sr O O O O Ac", "tags": "1000001100100110001011011011110010101011100100010011000011100010000010102122111222221221122212122111122111111221111212211121222222222211112211111111111111111111111", "positions_angstrom": [[8.742, 9.353, 9.824], [5.124, 1.172, 6.419], [5.323, 3.706, 8.757], [8.865, 1.651, 6.122], [7.66, 2.62, 6.641], [10.136, 1.412, 7.092], [8.845, 1.411, 10.258], [3.201, 0.657, 10.489], [8.237, 4.099, 6.389], [4.528, 6.225, 8.763], [2.049, 9.111, 14.277], [8.641, 9.618, 8.249], [7.549, 8.554, 5.398], [0.259, 3.66, 11.599], [1.436, 4.65, 11.94], [0.167, 6.698, 8.783], [8.772, 8.165, 7.547], [3.753, 8.69, 9.224], [2.74, 9.881, 9.572], [9.89, 0.076, 7.971], [9.632, 3.989, 10.429], [4.195, 1.654, 12.626], [0.75, 8.021, 7.987], [0.84, 7.989, 14.298], [1.222, 7.689, 11.229], [2.434, 0.303, 8.283], [6.232, 8.854, 11.52], [6.358, 8.013, 12.863], [2.942, 5.211, 11.571], [3.321, 4.441, 10.177], [5.025, 7.752, 8.808], [9.002, 6.321, 5.579], [5.799, 1.712, 10.496], [10.246, 2.674, 8.121], [8.836, 10.447, 11.026], [6.013, 2.256, 8.954], [0.753, 2.294, 10.739], [3.163, 4.462, 7.36], [9.923, 2.521, 9.73], [3.97, 5.112, 12.759], [4.933, 9.838, 11.627], [3.552, 1.296, 6.039], [1.809, 5.321, 7.058], [2.604, 6.833, 11.287], [9.44, 5.14, 6.607], [1.423, 5.681, 8.611], [2.34, 0.419, 6.673], [9.853, 2.419, 14.376], [8.935, 7.883, 5.939], [7.305, 10.165, 7.525], [1.636, 9.184, 10.598], [1.448, 6.722, 15.09], [4.047, 4.688, 8.752], [1.264, 8.144, 6.438], [5.156, 1.198, 8.057], [0.493, 4.634, 6.337], [6.098, 8.086, 10.052], [4.579, 0.884, 11.289], [9.942, 10.355, 12.146], [9.471, 5.82, 8.085], [0.996, 1.225, 6.268], [10.416, 8.448, 5.534], [0.567, 7.752, 12.686], [2.024, 6.709, 6.191], [6.22, 2.295, 5.929], [6.49, 9.203, 6.476], [7.465, 2.416, 8.245], [5.609, 8.139, 7.332], [0.024, 7.071, 10.326], [2.268, 9.375, 6.151], [7.392, 10.081, 11.739], [5.518, 10.246, 5.742], [4.596, 5.107, 24.552], [0.982, 6.902, 18.472], [7.081, 10.356, 22.785], [8.556, 3.356, 24.172], [7.331, 5.505, 19.189], [3.234, 8.819, 20.564], [4.586, 9.063, 18.349], [1.831, 3.353, 22.786], [4.598, 8.605, 24.549], [7.078, 3.357, 22.789], [9.803, 3.365, 22.584], [4.599, 1.606, 24.549], [3.313, 5.509, 20.425], [5.966, 5.107, 23.079], [4.556, 10.358, 22.592], [8.609, 7.039, 19.796], [8.2, 3.832, 20.032], [1.831, 6.853, 22.788], [2.156, 1.601, 24.599], [9.851, 1.608, 24.538], [5.736, 6.854, 19.083], [0.717, 5.103, 23.071], [1.335, 0.01, 18.436], [7.41, 8.607, 24.6], [2.156, 5.101, 24.601], [5.979, 8.738, 20.975], [2.275, 3.247, 16.489], [0.504, 2.98, 18.586], [7.908, 4.103, 16.408], [0.72, 8.602, 23.069], [4.552, 6.858, 22.594], [5.869, 5.267, 21.007], [4.508, 8.857, 15.861], [3.263, 0.976, 19.938], [5.436, 10.421, 16.749], [5.809, 3.827, 18.981], [4.407, 7.104, 20.558], [0.721, 1.602, 23.068], [7.411, 1.605, 24.599], [3.98, 1.226, 17.129], [6.099, 0.655, 15.006], [1.712, 10.276, 20.349], [4.4, 3.838, 20.478], [2.156, 8.604, 24.6], [4.027, 6.294, 16.505], [7.08, 6.856, 22.79], [1.833, 10.354, 22.783], [2.234, 1.943, 18.045], [6.681, 5.661, 17.136], [0.756, 1.485, 20.987], [9.849, 5.108, 24.545], [10.073, 3.06, 20.315], [9.851, 8.604, 24.54], [8.557, 6.854, 24.173], [4.551, 3.361, 22.594], [9.804, 6.857, 22.584], [7.409, 5.106, 24.602], [3.302, 3.352, 24.178], [8.557, 10.354, 24.17], [5.968, 1.605, 23.078], [9.807, 10.357, 22.584], [3.303, 10.352, 24.176], [0.392, 8.681, 20.861], [7.088, 2.173, 19.301], [8.985, 5.052, 17.829], [0.048, 6.768, 20.154], [3.303, 6.852, 24.178], [5.969, 8.606, 23.077], [5.512, 7.487, 17.175], [3.279, 3.373, 18.919], [0.397, 4.946, 20.861], [4.853, 10.268, 20.086], [1.645, 0.514, 12.868], [0.786, 5.05, 16.881], [6.977, 8.815, 16.6], [6.39, 2.382, 13.453], [8.349, 9.56, 20.457], [4.551, 3.968, 16.758], [6.432, 0.252, 18.774], [2.269, 8.658, 16.994], [6.403, 4.0, 15.028], [8.78, 1.341, 19.99], [9.615, 3.68, 15.404], [10.019, 3.193, 12.929], [5.781, 1.661, 20.856], [3.989, 7.223, 14.022], [8.514, 1.531, 14.235], [0.637, 1.53, 14.659], [7.326, 2.496, 17.298], [10.017, 8.544, 15.0], [7.94, 9.466, 14.457]]}, "structure_after_r2SCAN": {"cell_angstrom": [10.5, 10.5, 30.0], "elements": "O Si O O Si Si O O O O O Si O Si O Si O O Si O O O O Si Si O Si O Si O Si O O O Si Si O O Si O O O Si O Si O Si Si Si O O O Si Si O O O Si O O O O O O O Si O O O O O O O O O Hf Hf O O O O O O O O Hf O O O O O O O Hf O O O O O O Hf Hf O O O O Hf O Hf Hf O O O Hf Hf O O O O Hf O O O Hf O Hf O O O Hf Hf Hf O Hf O Hf O Hf Hf Hf Hf O O Hf Ac Ac O Ac Ac Ac O Sr O O O O O Sr O O O O Ac", "tags": "1000001100100110001011011011110010101011100100010011000011100010000010102122111222221221122212122111122111111221111212211121222222222211112211111111111111111111111", "positions_angstrom": [[8.75, 9.379, 9.821], [5.124, 1.172, 6.419], [5.323, 3.706, 8.757], [8.865, 1.651, 6.122], [7.66, 2.62, 6.641], [10.136, 1.412, 7.092], [8.837, 1.456, 10.216], [3.286, 0.708, 10.461], [8.237, 4.099, 6.389], [4.528, 6.225, 8.763], [2.347, 9.236, 13.986], [8.641, 9.618, 8.249], [7.549, 8.554, 5.398], [0.109, 3.904, 11.544], [1.358, 4.809, 11.879], [0.167, 6.698, 8.783], [8.772, 8.165, 7.547], [3.753, 8.69, 9.224], [2.783, 9.912, 9.583], [9.89, 0.076, 7.971], [9.583, 4.115, 10.252], [4.338, 1.69, 12.617], [0.75, 8.021, 7.987], [1.052, 8.259, 14.23], [1.21, 7.781, 11.209], [2.434, 0.303, 8.283], [6.266, 8.87, 11.505], [6.436, 8.037, 12.835], [2.894, 5.319, 11.529], [3.303, 4.469, 10.171], [5.025, 7.752, 8.808], [9.002, 6.321, 5.579], [5.872, 1.701, 10.474], [10.246, 2.674, 8.121], [8.833, 10.5, 11.007], [6.013, 2.256, 8.954], [0.646, 2.45, 10.841], [3.163, 4.462, 7.36], [9.898, 2.592, 9.728], [3.924, 5.269, 12.709], [4.936, 9.814, 11.573], [3.552, 1.296, 6.039], [1.809, 5.321, 7.058], [2.577, 6.914, 11.151], [9.44, 5.14, 6.607], [1.423, 5.681, 8.611], [2.34, 0.419, 6.673], [9.942, 2.916, 14.197], [8.935, 7.883, 5.939], [7.305, 10.165, 7.525], [1.623, 9.272, 10.564], [1.593, 7.019, 15.093], [4.047, 4.688, 8.752], [1.264, 8.144, 6.438], [5.156, 1.198, 8.057], [0.493, 4.634, 6.337], [6.116, 8.095, 10.023], [4.668, 0.886, 11.302], [9.919, 10.439, 12.14], [9.471, 5.82, 8.085], [0.996, 1.225, 6.268], [10.416, 8.448, 5.534], [0.591, 7.854, 12.68], [2.024, 6.709, 6.191], [6.22, 2.295, 5.929], [6.49, 9.203, 6.476], [7.465, 2.416, 8.245], [5.609, 8.139, 7.332], [0.01, 7.126, 10.31], [2.268, 9.375, 6.151], [7.375, 10.155, 11.686], [5.518, 10.246, 5.742], [4.893, 5.501, 24.538], [1.232, 7.269, 18.465], [7.378, 10.749, 22.771], [8.853, 3.75, 24.158], [7.643, 5.888, 19.104], [3.537, 9.205, 20.582], [4.849, 9.376, 18.363], [2.128, 3.746, 22.772], [4.895, 8.998, 24.535], [7.375, 3.751, 22.775], [10.1, 3.758, 22.57], [4.896, 2.0, 24.535], [3.615, 5.918, 20.43], [6.263, 5.501, 23.065], [4.853, 10.752, 22.578], [8.914, 7.402, 19.77], [8.48, 4.221, 19.981], [2.128, 7.246, 22.774], [2.453, 1.994, 24.585], [10.148, 2.002, 24.524], [6.04, 7.204, 19.038], [1.014, 5.497, 23.057], [1.621, 0.342, 18.454], [7.707, 9.001, 24.586], [2.452, 5.494, 24.587], [6.278, 9.128, 20.96], [2.518, 3.466, 16.492], [0.77, 3.349, 18.599], [8.111, 4.5, 16.297], [1.017, 8.996, 23.055], [4.849, 7.252, 22.58], [6.156, 5.666, 21.0], [4.65, 9.182, 15.861], [3.552, 1.346, 19.962], [5.651, 10.717, 16.697], [6.076, 4.218, 18.976], [4.736, 7.493, 20.529], [1.018, 1.996, 23.054], [7.708, 1.999, 24.585], [4.264, 1.557, 17.182], [6.332, 0.922, 14.956], [2.015, 10.64, 20.366], [4.688, 4.24, 20.465], [2.453, 8.998, 24.586], [4.211, 6.587, 16.5], [7.377, 7.249, 22.776], [2.13, 10.747, 22.769], [2.506, 2.282, 18.094], [6.907, 6.029, 17.04], [1.046, 1.873, 20.979], [10.146, 5.502, 24.531], [10.334, 3.433, 20.312], [10.148, 8.998, 24.526], [8.854, 7.248, 24.159], [4.848, 3.755, 22.58], [10.1, 7.251, 22.57], [7.706, 5.499, 24.588], [3.598, 3.746, 24.164], [8.854, 10.748, 24.156], [6.265, 1.999, 23.064], [10.104, 10.75, 22.57], [3.6, 10.746, 24.161], [0.69, 9.05, 20.857], [7.357, 2.564, 19.249], [9.205, 5.42, 17.745], [0.341, 7.14, 20.158], [3.6, 7.246, 24.164], [6.266, 9.0, 23.063], [5.703, 7.795, 17.134], [3.543, 3.747, 18.929], [0.68, 5.32, 20.859], [5.144, 10.645, 20.054], [1.758, 0.708, 12.749], [1.056, 5.327, 16.879], [7.156, 9.112, 16.52], [6.568, 2.665, 13.361], [8.656, 9.952, 20.451], [4.821, 4.222, 16.751], [6.693, 0.638, 18.72], [2.439, 8.936, 17.007], [6.628, 4.316, 14.914], [9.048, 1.735, 19.952], [9.832, 4.102, 15.32], [9.602, 3.738, 12.78], [6.082, 2.044, 20.837], [4.153, 7.397, 14.022], [8.739, 1.848, 14.273], [0.897, 2.309, 14.106], [7.54, 2.93, 17.255], [10.378, 9.07, 14.963], [8.176, 9.761, 14.393]]}, "run_times": ["melt and quench of 2 cells with the learned potential PET-MAD, 64 runs (163 atoms): 2,123 to 6,211 s each on 4 vCPUs (AMD EPYC, Intel Xeon).", "r²SCAN relaxation, 128 runs (163 atoms): 343 to 2,501 s each on 16 vCPUs (AMD EPYC, Intel Xeon).", "HSE06 single point, 4 runs (163 atoms): 776 to 2,224 s each on 16 vCPUs (AMD EPYC, Intel Xeon)."]}